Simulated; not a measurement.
{"formula": "SrLaN2", "space_group": "C2/m", "property": "a calculation that gave no result", "of": {"calculation": "the spins' linear response", "settings": {"transition": "Curie", "functional": "r2SCAN"}}, "method": {"name": "the spins' linear response, for the crystal as relaxed in r²SCAN", "program": "dft"}, "caution": "The crystal's structure or ground state is in some doubt; see the notes after the results.", "structure": {"cell": {"a": 12.875, "b": 3.727, "c": 6.627, "beta": 92.62}, "sites": [["Sr", "4i", 0.1293, 0, 0.4124], ["La", "4i", 0.3595, 0, 0.1129], ["N", "4i", 0.24, 0, 0.7769], ["N", "4i", 0.4759, 0, 0.4081]], "relaxed_in": "r²SCAN", "starting_structure": "a calculated one, made by putting other elements into a structure from the Materials Project or the Crystallography Open Database and relaxing it with the learned potential PET-OMat"}, "ground_state": {"method": "r²SCAN", "program": "dft", "energy_above_hull_meV_per_atom": 43, "magnetic_order": "ferrimagnetic"}, "notes_on_the_results": {"notes": ["The calculation in r²SCAN gave no ordering temperature. In this calculation the order doesn't hold, since some of its spins turn over or die, so there are no values.", "The remaining notes are on the crystal's structure and ground state.", "DFT often gives a metal weak moments that the real one lacks, so this one's may not be real.", "The ground state's bands, in r²SCAN, touch or overlap only slightly, and that functional can close a real gap."]}, "run_times": {"this_calculation": ["r²SCAN single point (8 atoms, 96 k-points, spin-polarised, light settings): 15 s on 4 vCPUs (AMD EPYC)."]}}